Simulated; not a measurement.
{"formula": "Sc3Co2Ga7", "space_group": "P2/m", "property": "orbital make-up of the electronic states", "method": {"name": "r²SCAN, with Löwdin's projections of the states", "program": "our DFT code", "known_error": "In our tests on 61 crystals, our DFT code and VASP agreed within 0.05 eV on a centre and 1 point on a share nine times in ten, but another choice of orbitals often changes a share by 10 to 60% of itself, and typically moves a centre by 0.1 eV, or by 0.3 for an early metal's d and 0.7 for a metal's p."}, "notes": ["Our DFT code projects the states on free atoms' orbitals, made orthogonal by Löwdin's method, and our own script averages over energy, so counts and shares are approximate.", "A shell's centre is the mean energy of the middle 80% of its filled states, over all its element's atoms, and its marks are the means around their 10% and 90% points. Its count includes its share of the bonds, so a formally empty shell has one too.", "Energies are from the Fermi level, and states are counted down to −12 eV, or −17 for Sc 3d, Ga 4s and Ga 4p. A shell may have gaps between its marks, so its centre is a mean and needn't be a level. Weight in a distant band can pull a mark far out, and the centre too.", "Densities of states are of both spins, and are converged to about 5%, except beside narrow peaks and in dips. Those at the Fermi level are averaged over about 0.1 eV, so beside a steep edge they take in its tail.", "The rest of the states lies in shells that aren't named, such as most elements' outer s, or in no orbital, as between the atoms. Most metals' empty p shells aren't projected on, so their neighbours' counts and shares take in part of that weight.", "The d shell of Sc is wide enough to take in part of the neighbours' states, so its weight in the filled states and at the Fermi level can be too high.", "The remaining notes are on the crystal's structure and ground state.", "r²SCAN puts the magnetic metals Cr, Fe and Co too low in energy beside many of their compounds, so one that has been made can seem unstable, most of all where that element is among its competing phases."], "caution": "The crystal's structure or ground state is in some doubt; see the notes after the results.", "values": {"filled_shells": {"Sc 3d": {"electrons_per_atom": 1.8, "centre_eV": -1.84, "lower_mark_eV": -5.9, "upper_mark_eV": -0.3}, "Co 3d": {"electrons_per_atom": 8.0, "centre_eV": -1.65, "lower_mark_eV": -3.1, "upper_mark_eV": -0.6}, "Ga 4s": {"electrons_per_atom": 1.1, "centre_eV": -6.55, "lower_mark_eV": -9.6, "upper_mark_eV": -2.8}, "Ga 4p": {"electrons_per_atom": 2.3, "centre_eV": -3.22, "lower_mark_eV": -7.9, "upper_mark_eV": -0.7}}, "states_at_the_fermi_level_per_eV_per_atom": 0.45, "mean_states_per_eV_per_atom_in_ranges_from_the_fermi_level": {"−1.5 to 0 eV": 0.82, "−0.3 to 0 eV": 0.53, "0 to 0.3 eV": 0.46, "0 to 1.5 eV": 0.47}, "shares_at_the_fermi_level_percent": {"Sc 3d": 35, "Co 3d": 31, "Ga 4p": 29, "Ga 4s": 2, "the rest": 3}, "states_at_the_fermi_level_per_eV_per_atom_of_its_element": {"Sc 3d": 0.63, "Co 3d": 0.84, "Ga 4s": 0.019, "Ga 4p": 0.23}}, "structure": {"cell": {"a": 3.994, "b": 3.971, "c": 12.709, "beta": 98.98}, "sites": [["Sc", "1a", 0, 0, 0], ["Sc", "2n", 0.3175, 0.5, 0.6388], ["Co", "2m", 0.1284, 0, 0.261], ["Ga", "1e", 0.5, 0.5, 0], ["Ga", "2m", 0.2219, 0, 0.443], ["Ga", "2m", 0.4174, 0, 0.8318], ["Ga", "2n", 0.0831, 0.5, 0.1676]], "relaxed_in": "r²SCAN", "starting_structure": "a calculated one from the Alexandria database"}, "ground_state": {"method": "r²SCAN", "program": "our DFT code", "energy_above_hull_meV_per_atom": 74, "magnetic_order": "antiferromagnetic"}, "notes_on_the_results": {"notes": ["Within 1.5 eV of the Fermi level the density of states, per eV and atom and averaged over about 0.1 eV, is highest (1.06) at −1.25 eV. It stays above half of that from −2.83 to −0.12 eV, which reaches beyond those 1.5 eV. Within 1.5 eV of the Fermi level it is lowest (0.36) at +1.40 eV.", "The remaining notes are on the crystal's structure and ground state.", "Only some starts reach its moments, and DFT often gives such a metal moments that the real one lacks, so this one's may not be real."]}, "run_times": {"this_property": ["Our DFT code, r²SCAN single point with density of states (24 atoms, 147 k-points, 864-point k-mesh for the density of states, spin-polarised): 26 min on 16 vCPUs (Intel Xeon)."]}}